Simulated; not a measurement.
{"material": "amorphous B₀.₉Y₀.₁O₀.₉₁N₀.₃₉ on GaN", "family": "amorphous insulators on GaN and silicon carbide", "design": {"channel": "GaN", "host": "B", "guest": "Y", "share": 0.1, "nitrogen": 0.3}, "what": "one cell of amorphous B₀.₉Y₀.₁O₀.₉₁N₀.₃₉", "formula": "Y6B53N23O54", "method": "Quenched from the melt with the learned potential PET-MAD, which also gave the vibrations, and relaxed with its cell in r²SCAN (our DFT code). The gap with vibrations is from one snapshot, so its difference from the gap at rest is noisy. A gap is at Γ. It passes over one filled level for every 20 anions, and up to as many empty ones that are spread over fewer than ten atoms. The optical permittivity is from r²SCAN in VASP.", "check_against_measurements": {"summary": "Barriers for holes were compared with 18 photoemission values from three groups, mostly of simple oxides on GaN. A change of insulator within one group's values was 0.63 eV off, against 1.03 eV for predicting no change, but among the metal oxides alone it was hardly better than predicting no change. Barriers for electrons failed the same check (1.6 eV off, no better than no change), and oxynitrides, the interface's own dipole and the other properties are unchecked.", "properties": {"barrier for holes": {"bar": "missed, with an error in a change of 0.63 eV, where 0.5 was allowed and predicting no change gives 1.03", "least_change_taken_as_resolved": "0.65 eV"}}, "failed": {"barrier for electrons": "an error in a change of 1.63 eV, against a bar of 0.50 and 1.60 for predicting no change"}}, "known_limit": "Against 12 measured cases on GaN and SiC, ten of this method's conduction edges were within about 0.8 eV, as often high as low. MgO's was about 3 eV too low, and that of an oxide of Al and Ti 1.5 eV too high. So a change in the barrier for electrons between insulators was no better than predicting none.", "caveats": ["By our own rule, a cell is partly crystallised if its cations' strongest Bragg peak is over half a perfect crystal's. Glassy ones have 0.15 to 0.4 of it, and some lie between.", "The hybrid's gaps of these glasses can miss those of real films by about 2 eV either way. Silica's is 9.9 eV against a measured 8.9 (Afanas'ev and Stesmans, 2000), and MgO's barriers on GaN are 2.3 eV for holes and 0.1 for electrons, against a measured 1.2 and 2.8 (Supardan and colleagues, 2019)."], "quench_ps": 14.4, "partly_crystallised": false, "density_g_cm3": 2.26, "optical_permittivity_zz": 2.623, "gap_ev": {"r2scan": 4.444, "hse06": 5.359, "dielectric_dependent_pbe0": 7.319, "dielectric_dependent_pbe0_with_vibrations": 6.815}, "cations": {"B": {"anions_around": 3.0, "median_bond_angstrom": 1.402}, "Y": {"anions_around": 7.0, "median_bond_angstrom": 2.365}}, "largest_force_left_ev_angstrom": 0.054, "structure_from_learned_potential": {"lattice_angstrom": [[11.98, 0.0, 0.0], [0.0, 11.98, 0.0], [0.0, 0.0, 11.98]], "sites_fractional": [["O", 0.9982, 0.2534, 0.4929], ["O", 0.4874, 0.422, 0.0718], ["B", 0.6303, 0.0803, 0.6917], ["O", 0.275, 0.8025, 0.2868], ["N", 0.222, 0.6938, 0.5314], ["B", 0.8878, 0.743, 0.9383], ["O", 0.3897, 0.2295, 0.7404], ["B", 0.3667, 0.8465, 0.3486], ["B", 0.6303, 0.178, 0.1196], ["O", 0.9159, 0.9084, 0.1364], ["N", 0.8395, 0.7339, 0.8242], ["B", 0.6533, 0.2242, 0.3355], ["B", 0.0586, 0.6203, 0.998], ["B", 0.0431, 0.8092, 0.3227], ["N", 0.8387, 0.4282, 0.3109], ["N", 0.6325, 0.9941, 0.6147], ["B", 0.728, 0.7811, 0.8191], ["B", 0.7035, 0.8943, 0.6392], ["N", 0.6219, 0.7416, 0.1066], ["B", 0.5297, 0.5922, 0.2634], ["N", 0.8684, 0.6739, 0.6137], ["O", 0.7786, 0.8572, 0.5643], ["B", 0.6803, 0.7157, 0.2112], ["N", 0.6356, 0.6398, 0.2869], ["B", 0.0384, 0.9849, 0.8318], ["N", 0.4691, 0.6068, 0.1599], ["O", 0.3634, 0.1004, 0.5948], ["N", 0.9085, 0.2486, 0.9152], ["O", 0.6832, 0.8449, 0.7374], ["B", 0.0812, 0.786, 0.8936], ["O", 0.4919, 0.5262, 0.3511], ["O", 0.5861, 0.893, 0.4433], ["O", 0.3786, 0.7549, 0.8221], ["B", 0.4344, 0.7022, 0.9051], ["O", 0.5591, 0.212, 0.0405], ["O", 0.1768, 0.0594, 0.4496], ["B", 0.0157, 0.9571, 0.1822], ["B", 0.2958, 0.2947, 0.3804], ["B", 0.1174, 0.673, 0.4707], ["B", 0.5126, 0.6487, 0.6141], ["O", 0.0193, 0.1957, 0.7466], ["B", 0.1845, 0.5108, 0.0943], ["O", 0.9808, 0.6033, 0.7575], ["B", 0.3172, 0.6229, 0.522], ["B", 0.1171, 0.134, 0.729], ["O", 0.1473, 0.3996, 0.0853], ["B", 0.0689, 0.3064, 0.4221], ["B", 0.7228, 0.4314, 0.8876], ["B", 0.6939, 0.7613, 0.0133], ["O", 0.5949, 0.4331, 0.5511], ["B", 0.4277, 0.1544, 0.5037], ["N", 0.3574, 0.3784, 0.3243], ["B", 0.5268, 0.7911, 0.4631], ["B", 0.698, 0.2586, 0.7749], ["B", 0.5089, 0.6968, 0.0917], ["O", 0.2385, 0.8108, 0.7021], ["B", 0.3798, 0.9897, 0.211], ["O", 0.7978, 0.7153, 0.4306], ["O", 0.611, 0.2397, 0.2253], ["O", 0.9749, 0.4104, 0.8009], ["O", 0.2687, 0.9767, 0.1906], ["O", 0.1694, 0.89, 0.541], ["O", 0.701, 0.13, 0.3635], ["O", 0.0925, 0.7191, 0.3708], ["O", 0.1203, 0.6053, 0.0928], ["N", 0.3467, 0.186, 0.4109], ["B", 0.5604, 0.463, 0.6606], ["B", 0.9317, 0.5862, 0.5449], ["B", 0.214, 0.8834, 0.2358], ["B", 0.8455, 0.8195, 0.1352], ["O", 0.4878, 0.6029, 0.8815], ["O", 0.6267, 0.3153, 0.4054], ["Y", 0.8871, 0.1164, 0.0586], ["B", 0.906, 0.359, 0.8883], ["O", 0.7703, 0.2968, 0.699], ["O", 0.3149, 0.2874, 0.0253], ["O", 0.403, 0.6302, 0.5998], ["O", 0.5703, 0.7249, 0.5478], ["N", 0.8804, 0.4866, 0.5043], ["Y", 0.5982, 0.0081, 0.2746], ["B", 0.2142, 0.7981, 0.5932], ["O", 0.0369, 0.871, 0.8357], ["N", 0.0062, 0.7231, 0.963], ["O", 0.5109, 0.07, 0.4599], ["O", 0.674, 0.3267, 0.8706], ["Y", 0.9284, 0.3296, 0.6318], ["B", 0.4652, 0.291, 0.6723], ["B", 0.5682, 0.3275, 0.505], ["B", 0.8518, 0.3526, 0.2292], ["O", 0.6547, 0.7684, 0.9062], ["N", 0.6357, 0.157, 0.7664], ["O", 0.3166, 0.5364, 0.4471], ["Y", 0.4249, 0.2691, 0.1831], ["B", 0.572, 0.9908, 0.5099], ["O", 0.2072, 0.1871, 0.687], ["O", 0.4411, 0.9056, 0.2642], ["B", 0.3181, 0.1641, 0.6748], ["O", 0.8581, 0.2782, 0.1573], ["B", 0.0032, 0.5193, 0.829], ["N", 0.1786, 0.2646, 0.3991], ["O", 0.4359, 0.7637, 0.4058], ["B", 0.815, 0.751, 0.5418], ["Y", 0.481, 0.3146, 0.9128], ["O", 0.1919, 0.7542, 0.8869], ["O", 0.9349, 0.8351, 0.357], ["N", 0.4903, 0.2573, 0.5579], ["N", 0.8133, 0.7735, 0.0277], ["O", 0.0562, 0.5297, 0.9275], ["B", 0.5733, 0.5717, 0.8139], ["N", 0.303, 0.4934, 0.0766], ["B", 0.2584, 0.3794, 0.0546], ["O", 0.1228, 0.0275, 0.7633], ["B", 0.2684, 0.7738, 0.8035], ["B", 0.8391, 0.7775, 0.3405], ["N", 0.9635, 0.0547, 0.8891], ["N", 0.5788, 0.5801, 0.6925], ["B", 0.419, 0.5096, 0.1009], ["Y", 0.7027, 0.5196, 0.4122], ["O", 0.0413, 0.6085, 0.5249], ["N", 0.0928, 0.8797, 0.2398], ["O", 0.0317, 0.4077, 0.3768], ["O", 0.8293, 0.4401, 0.9245], ["O", 0.4432, 0.0812, 0.189], ["O", 0.3289, 0.9311, 0.4275], ["O", 0.4413, 0.7424, 0.0097], ["O", 0.6986, 0.0881, 0.1229], ["N", 0.5063, 0.3859, 0.7287], ["B", 0.9628, 0.1658, 0.8504], ["B", 0.229, 0.9593, 0.4722], ["O", 0.0251, 0.0645, 0.1619], ["B", 0.2278, 0.1561, 0.4232], ["B", 0.9233, 0.4399, 0.3973], ["B", 0.8943, 0.676, 0.7324], ["N", 0.7849, 0.7784, 0.2333], ["B", 0.3849, 0.4808, 0.3732], ["O", 0.6622, 0.5248, 0.8705]]}, "structure_after_r2scan": {"lattice_angstrom": [[12.021, 0.511, 0.284], [0.511, 12.124, -0.387], [0.284, -0.387, 11.6]], "sites_fractional": [["O", 0.0253, 0.2856, 0.5334], ["O", 0.5119, 0.4416, 0.017], ["B", 0.6262, 0.0875, 0.6841], ["O", 0.2713, 0.7907, 0.2996], ["N", 0.2177, 0.6995, 0.5396], ["B", 0.8891, 0.7708, 0.9323], ["O", 0.3856, 0.244, 0.7336], ["B", 0.3646, 0.8372, 0.3507], ["B", 0.6204, 0.1368, 0.1066], ["O", 0.9148, 0.9088, 0.1535], ["N", 0.8389, 0.754, 0.8216], ["B", 0.6609, 0.156, 0.3276], ["B", 0.0508, 0.6559, 0.9927], ["B", 0.036, 0.8147, 0.3392], ["N", 0.8184, 0.4195, 0.33], ["N", 0.6259, 0.9926, 0.6117], ["B", 0.7219, 0.7935, 0.8207], ["B", 0.699, 0.8956, 0.6436], ["N", 0.6255, 0.758, 0.1214], ["B", 0.5445, 0.5892, 0.255], ["N", 0.8989, 0.6812, 0.6136], ["O", 0.7954, 0.864, 0.5825], ["B", 0.6854, 0.719, 0.2218], ["N", 0.6424, 0.6414, 0.2913], ["B", 0.0371, 0.9971, 0.8105], ["N", 0.4936, 0.6095, 0.1471], ["O", 0.3544, 0.113, 0.5836], ["N", 0.8912, 0.2504, 0.9579], ["O", 0.665, 0.8405, 0.7346], ["B", 0.0864, 0.8057, 0.8634], ["O", 0.503, 0.5171, 0.3325], ["O", 0.5875, 0.8717, 0.4436], ["O", 0.3873, 0.8023, 0.8361], ["B", 0.4443, 0.7327, 0.9043], ["O", 0.5506, 0.1933, 0.0405], ["O", 0.1788, 0.0751, 0.452], ["B", 0.0152, 0.9517, 0.1945], ["B", 0.3061, 0.2951, 0.381], ["B", 0.121, 0.6689, 0.4773], ["B", 0.5137, 0.6362, 0.6061], ["O", 0.0151, 0.2205, 0.776], ["B", 0.2071, 0.5429, 0.061], ["O", 0.9528, 0.5777, 0.7712], ["B", 0.3191, 0.6259, 0.5253], ["B", 0.1117, 0.1545, 0.7368], ["O", 0.1653, 0.4374, 0.05], ["B", 0.0765, 0.3169, 0.4367], ["B", 0.6937, 0.4343, 0.9168], ["B", 0.6968, 0.7781, 0.023], ["O", 0.6023, 0.4056, 0.5274], ["B", 0.4295, 0.1488, 0.4899], ["N", 0.3744, 0.368, 0.326], ["B", 0.528, 0.7781, 0.4593], ["B", 0.6965, 0.2644, 0.7705], ["B", 0.5195, 0.7078, 0.0958], ["O", 0.2773, 0.8377, 0.6809], ["B", 0.3755, 0.9504, 0.1906], ["O", 0.8079, 0.7188, 0.439], ["O", 0.5897, 0.1665, 0.2302], ["O", 0.9281, 0.4198, 0.8638], ["O", 0.264, 0.9422, 0.178], ["O", 0.1664, 0.9007, 0.5325], ["O", 0.7141, 0.0577, 0.3365], ["O", 0.0782, 0.7236, 0.3896], ["O", 0.1485, 0.6419, 0.047], ["N", 0.3549, 0.1763, 0.3887], ["B", 0.5653, 0.4451, 0.6422], ["B", 0.9528, 0.5807, 0.5415], ["B", 0.2104, 0.8653, 0.2404], ["B", 0.8436, 0.8285, 0.1469], ["O", 0.4935, 0.6336, 0.8555], ["O", 0.651, 0.2493, 0.4018], ["Y", 0.8796, 0.1001, 0.0727], ["B", 0.8676, 0.362, 0.9495], ["O", 0.7736, 0.2943, 0.6959], ["O", 0.3321, 0.299, 0.0361], ["O", 0.4032, 0.6318, 0.6036], ["O", 0.5733, 0.7035, 0.5364], ["N", 0.8851, 0.494, 0.512], ["Y", 0.597, 0.9612, 0.2431], ["B", 0.2193, 0.814, 0.5854], ["O", 0.043, 0.8829, 0.7952], ["N", 0.0114, 0.7553, 0.9415], ["O", 0.5123, 0.0542, 0.4474], ["O", 0.6664, 0.3297, 0.8746], ["Y", 0.9249, 0.3627, 0.667], ["B", 0.463, 0.2924, 0.6596], ["B", 0.5786, 0.2971, 0.4869], ["B", 0.8132, 0.3303, 0.2579], ["O", 0.6542, 0.7873, 0.9171], ["N", 0.6326, 0.1685, 0.7604], ["O", 0.327, 0.542, 0.4409], ["Y", 0.4107, 0.2182, 0.1866], ["B", 0.5718, 0.9784, 0.5028], ["O", 0.2033, 0.206, 0.7078], ["O", 0.4373, 0.875, 0.2544], ["B", 0.3125, 0.1805, 0.6736], ["O", 0.8049, 0.2427, 0.1977], ["B", 0.953, 0.5272, 0.8761], ["N", 0.1906, 0.2747, 0.4074], ["O", 0.4327, 0.7584, 0.4129], ["B", 0.837, 0.7577, 0.5499], ["Y", 0.4856, 0.2973, 0.9016], ["O", 0.1979, 0.77, 0.8552], ["O", 0.9244, 0.8486, 0.3694], ["N", 0.4889, 0.2478, 0.5425], ["N", 0.814, 0.7911, 0.033], ["O", 0.9848, 0.568, 0.9786], ["B", 0.5804, 0.5737, 0.7978], ["N", 0.3238, 0.5097, 0.0722], ["B", 0.2789, 0.401, 0.0522], ["O", 0.1165, 0.0437, 0.7418], ["B", 0.2859, 0.8027, 0.7888], ["B", 0.8376, 0.7865, 0.3518], ["N", 0.9629, 0.0628, 0.8888], ["N", 0.5879, 0.5619, 0.6703], ["B", 0.4427, 0.5206, 0.0762], ["Y", 0.7025, 0.545, 0.4424], ["O", 0.0641, 0.5809, 0.5117], ["N", 0.0897, 0.873, 0.2524], ["O", 0.0174, 0.3834, 0.3643], ["O", 0.7757, 0.433, 0.995], ["O", 0.4357, 0.0317, 0.1533], ["O", 0.3297, 0.9356, 0.4246], ["O", 0.4518, 0.7586, 0.0185], ["O", 0.6954, 0.0485, 0.0864], ["N", 0.5086, 0.3825, 0.7171], ["B", 0.9557, 0.1785, 0.8741], ["B", 0.2271, 0.9709, 0.4713], ["O", 0.0254, 0.0543, 0.1693], ["B", 0.235, 0.1615, 0.4199], ["B", 0.9128, 0.4291, 0.4015], ["B", 0.8988, 0.6765, 0.7357], ["N", 0.7828, 0.7851, 0.2447], ["B", 0.3988, 0.4755, 0.3632], ["O", 0.6654, 0.526, 0.8586]]}, "run_times": ["r²SCAN and HSE06 on the channel's crystal in our DFT code (4 atoms): 11 s on 16 vCPUs (Intel Xeon).", "melt, quench and vibrations of the glass with PET-MAD, 6 runs (136 atoms): 2,813 to 3,064 s each on 4 vCPUs (AMD EPYC).", "r²SCAN relaxation of the glass in our DFT code, 6 runs (136 atoms): 104 to 662 s each on 16 vCPUs (AMD EPYC, Intel Xeon).", "levels of the glass in our DFT code, once with HSE06 and twice with dielectric-dependent PBE0, 6 runs (136 atoms): 250 to 452 s each on 16 vCPUs (AMD EPYC, Intel Xeon).", "melt and quench of the insulator on the channel with PET-MAD, 10 runs (314 atoms): 1,206 to 2,616 s each on 16 vCPUs (AMD EPYC, Intel Xeon).", "r²SCAN relaxation of the stack in our DFT code, 10 runs (404 atoms): 323 to 1,519 s each on 16 vCPUs (AMD EPYC, Intel Xeon)."]}